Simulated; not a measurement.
{"series": "the O vacancy in a stack of HfO₂/SiO₂ on Si₀.₇₅Ge₀.₂₅(001), by its depth at interface 1, the upper (001) face of Si₀.₇₅Ge₀.₂₅ under SiO₂", "what_changes": "its depth, and with it the local bonds and strain, and the potential of any built-in field, which in a glass is an accident of this small cell", "about": "These values are gathered from the members' own records, and the series may have further members that aren't given here. A pair of members is compared in the methods that have both. The methods disagree on it if two put it in opposite orders, each by more than any stated margin, and it's otherwise too close to tell if one is within that margin. Signs are counted likewise. A percentage is null where the mean size is within the margin. Agreement between methods doesn't show that they're right.", "quantities": [{"quantity": "the formation energy of charge 0, in eV, with atoms exchanged with their elements", "methods_and_checks": ["Plane-wave PAW DFT, with waves that fade out about a cutoff of 510 eV and end at 561, the one k-point (¼, ¼, ¼) and 0.01 eV of Gaussian smearing. The meta-GGA r²SCAN and the screened hybrid HSE06 each relaxed all the atoms, at a fixed lattice. Each cell is a periodic stack of 200 to 350 atoms or so, and a charge's images are corrected for in a model of layered dielectrics. Each charge has the lowest form that a search found near that site with the charge kept at the defect. Where a level lies outside the stack's gap, one of its charges is only metastable, and may lie several eV over a form that gives its carrier to the bands. A layer's band edges are calculated apart, in the same functional on a k-mesh, and lined up by the potential at its inner atoms. They are the bulk material's, and lack a thin layer's confinement, though a monolayer's are those of the lone sheet. A crystal's have r²SCAN's shift from spin–orbit coupling, which nothing else has, and a glass's lie in the tails of its bands. Against 10 measured levels of dangling bonds at Si and SiC under SiO₂, HSE06 was 0.58 eV off on average (28% of the gap). That failed our check, as it did no better between like cases than predicting no change. On Si its +1/0 levels were on average 0.31 eV too low (28%), and its 0/−1 levels 0.13 eV too high (12%). On SiC those of a C adatom over a second-layer C, which may not be the measured centre, were 2.01 eV too high (62%). Against 46 measured levels of main-group defects in bulk crystals, placed in the middle of such stacks' channels, HSE06 gave a value for 43, and was 0.13 eV off on average (7% of the gap). That missed our marks, but beat predicting no change between like cases. Against 24 measured levels of transition metals placed likewise, HSE06 was 0.18 eV off on average (13% of the gap). That passed our check. Against 9 measured levels in insulators, which are less surely assigned, HSE06 gave a value for 7, and was 0.54 eV off on average (8% of the insulator's calculated gap), mostly too low. That missed our marks, but beat predicting no change between like cases. Against 36 measured valence offsets at insulators, HSE06 was 0.73 eV off on average (36% of their size), mostly too low. That missed our marks, but beat predicting no change between like cases. HSE06's isotropic hyperfine couplings were a median of 22% from 9 measured ones. That missed our marks, but beat predicting no change between like cases. No vacancy was annealed. An ionic glass can close up around an ionised one, so charge +2 may reach lower forms, which would raise its levels. In two bulk cells of amorphous IGZO, anneals gained 0.5 to 0.9 eV, though much of that may have been the glass's own ageing."], "members": [{"member": "0.1 Å into the amorphous SiO₂ from interface 1, the upper (001) face of Si₀.₇₅Ge₀.₂₅ under SiO₂ (at O99, which was bonded to two Si)", "HSE06": 4.5, "HISS": 4.88, "r²SCAN": 4.68}, {"member": "0.9 Å into the amorphous SiO₂ from interface 1, the upper (001) face of Si₀.₇₅Ge₀.₂₅ under SiO₂ (at O100, which was bonded to two Si)", "HSE06": 5.27, "HISS": 5.66, "r²SCAN": 5.43}, {"member": "1.3 Å into the amorphous SiO₂ from interface 1, the upper (001) face of Si₀.₇₅Ge₀.₂₅ under SiO₂ (at O107, which was bonded to two Si)", "note": "A cell of twice the area moves HSE06's energy of charge +2 by +0.24 eV, so the values aren't converged to better than that.", "HSE06": 5.72, "HISS": 6.23, "r²SCAN": 5.83}, {"member": "2.2 Å into the amorphous SiO₂ from interface 1, the upper (001) face of Si₀.₇₅Ge₀.₂₅ under SiO₂ (at O220, which was bonded to two Si)", "note": "A cell of twice the area moves HSE06's energy of charge +2 by -0.19 eV and +1 by +0.22 eV, so the values aren't converged to better than that. In a cell of twice the area, charge +2 relaxed to other bonds, which is part of its change there.", "HSE06": 5.47, "HISS": 5.91, "r²SCAN": 5.62}, {"member": "2.5 Å into the amorphous SiO₂ from interface 1, the upper (001) face of Si₀.₇₅Ge₀.₂₅ under SiO₂ (at O205, which was bonded to two Si)", "HSE06": 5.73, "HISS": 6.16, "r²SCAN": 5.9}, {"member": "2.8 Å into the amorphous SiO₂ from interface 1, the upper (001) face of Si₀.₇₅Ge₀.₂₅ under SiO₂ (at O237, which was bonded to two Si)", "HSE06": 6.18, "HISS": 6.64, "r²SCAN": 6.33}], "agreement": {"margin": 0.05, "all methods": {"on_each_member's_sign": {"agree": 6, "disagree": 0}, "on_each_pair's_order": {"agree": 14, "disagree": 1}}, "HISS against HSE06": {"on_each_member's_sign": {"agree": 6, "disagree": 0}, "on_each_pair's_order": {"agree": 14, "disagree": 0, "too_close_to_tell": 1}, "mean_difference": 0.435, "mean_absolute_difference_as_percent_of_the_mean_size": 7.9, "mean_absolute_difference_in_changes_between_members_as_percent_of_their_mean_size": 8.7}, "r²SCAN against HSE06": {"on_each_member's_sign": {"agree": 6, "disagree": 0}, "on_each_pair's_order": {"agree": 14, "disagree": 0, "too_close_to_tell": 1}, "mean_difference": 0.153, "mean_absolute_difference_as_percent_of_the_mean_size": 2.8, "mean_absolute_difference_in_changes_between_members_as_percent_of_their_mean_size": 4.2}}}, {"quantity": "the level +2/+1, in eV over the valence edge of Si₀.₇₅Ge₀.₂₅", "methods_and_checks": ["Plane-wave PAW DFT, with waves that fade out about a cutoff of 510 eV and end at 561, the one k-point (¼, ¼, ¼) and 0.01 eV of Gaussian smearing. The meta-GGA r²SCAN and the screened hybrid HSE06 each relaxed all the atoms, at a fixed lattice. Each cell is a periodic stack of 200 to 350 atoms or so, and a charge's images are corrected for in a model of layered dielectrics. Each charge has the lowest form that a search found near that site with the charge kept at the defect. Where a level lies outside the stack's gap, one of its charges is only metastable, and may lie several eV over a form that gives its carrier to the bands. A layer's band edges are calculated apart, in the same functional on a k-mesh, and lined up by the potential at its inner atoms. They are the bulk material's, and lack a thin layer's confinement, though a monolayer's are those of the lone sheet. A crystal's have r²SCAN's shift from spin–orbit coupling, which nothing else has, and a glass's lie in the tails of its bands. Against 10 measured levels of dangling bonds at Si and SiC under SiO₂, HSE06 was 0.58 eV off on average (28% of the gap). That failed our check, as it did no better between like cases than predicting no change. On Si its +1/0 levels were on average 0.31 eV too low (28%), and its 0/−1 levels 0.13 eV too high (12%). On SiC those of a C adatom over a second-layer C, which may not be the measured centre, were 2.01 eV too high (62%). Against 46 measured levels of main-group defects in bulk crystals, placed in the middle of such stacks' channels, HSE06 gave a value for 43, and was 0.13 eV off on average (7% of the gap). That missed our marks, but beat predicting no change between like cases. Against 24 measured levels of transition metals placed likewise, HSE06 was 0.18 eV off on average (13% of the gap). That passed our check. Against 9 measured levels in insulators, which are less surely assigned, HSE06 gave a value for 7, and was 0.54 eV off on average (8% of the insulator's calculated gap), mostly too low. That missed our marks, but beat predicting no change between like cases. Against 36 measured valence offsets at insulators, HSE06 was 0.73 eV off on average (36% of their size), mostly too low. That missed our marks, but beat predicting no change between like cases. HSE06's isotropic hyperfine couplings were a median of 22% from 9 measured ones. That missed our marks, but beat predicting no change between like cases. No vacancy was annealed. An ionic glass can close up around an ionised one, so charge +2 may reach lower forms, which would raise its levels. In two bulk cells of amorphous IGZO, anneals gained 0.5 to 0.9 eV, though much of that may have been the glass's own ageing."], "members": [{"member": "1.3 Å into the amorphous SiO₂ from interface 1, the upper (001) face of Si₀.₇₅Ge₀.₂₅ under SiO₂ (at O107, which was bonded to two Si)", "note": "In HSE06 these two charges are never the lowest together. A cell of twice the area moves HSE06's energy of charge +2 by +0.24 eV, so the values aren't converged to better than that.", "HSE06": 0.21, "HISS": 0.29, "TASK": -0.17, "r²SCAN": -0.04}, {"member": "2.2 Å into the amorphous SiO₂ from interface 1, the upper (001) face of Si₀.₇₅Ge₀.₂₅ under SiO₂ (at O220, which was bonded to two Si)", "note": "A cell of twice the area moves HSE06's energy of charge +2 by -0.19 eV and +1 by +0.22 eV, so the values aren't converged to better than that. In a cell of twice the area, charge +2 relaxed to other bonds, which is part of its change there.", "HSE06": -1.2, "HISS": -1.01, "TASK": -1.83, "r²SCAN": -1.44}, {"member": "2.5 Å into the amorphous SiO₂ from interface 1, the upper (001) face of Si₀.₇₅Ge₀.₂₅ under SiO₂ (at O205, which was bonded to two Si)", "note": "In HSE06 these two charges are never the lowest together.", "HSE06": -0.21, "HISS": -0.11, "TASK": -0.55, "r²SCAN": -0.48}], "agreement": {"margin": 0.05, "HISS against HSE06": {"on_each_member's_sign": {"agree": 3, "disagree": 0}, "on_each_pair's_order": {"agree": 3, "disagree": 0}, "mean_difference": 0.123, "mean_absolute_difference_as_percent_of_the_mean_size": 22.8, "mean_absolute_difference_in_changes_between_members_as_percent_of_their_mean_size": 7.8}, "TASK against HSE06": {"on_each_member's_sign": {"agree": 2, "disagree": 1}, "on_each_pair's_order": {"agree": 3, "disagree": 0}, "mean_difference": -0.45, "mean_absolute_difference_as_percent_of_the_mean_size": 83.3, "mean_absolute_difference_in_changes_between_members_as_percent_of_their_mean_size": 20.6}, "r²SCAN against HSE06": {"on_each_member's_sign": {"agree": 2, "disagree": 0, "too_close_to_tell": 1}, "on_each_pair's_order": {"agree": 3, "disagree": 0}, "mean_difference": -0.253, "mean_absolute_difference_as_percent_of_the_mean_size": 46.9, "mean_absolute_difference_in_changes_between_members_as_percent_of_their_mean_size": 2.1}}}, {"quantity": "the level +2/0, in eV over the valence edge of Si₀.₇₅Ge₀.₂₅", "methods_and_checks": ["Plane-wave PAW DFT, with waves that fade out about a cutoff of 510 eV and end at 561, the one k-point (¼, ¼, ¼) and 0.01 eV of Gaussian smearing. The meta-GGA r²SCAN and the screened hybrid HSE06 each relaxed all the atoms, at a fixed lattice. Each cell is a periodic stack of 200 to 350 atoms or so, and a charge's images are corrected for in a model of layered dielectrics. Each charge has the lowest form that a search found near that site with the charge kept at the defect. Where a level lies outside the stack's gap, one of its charges is only metastable, and may lie several eV over a form that gives its carrier to the bands. A layer's band edges are calculated apart, in the same functional on a k-mesh, and lined up by the potential at its inner atoms. They are the bulk material's, and lack a thin layer's confinement, though a monolayer's are those of the lone sheet. A crystal's have r²SCAN's shift from spin–orbit coupling, which nothing else has, and a glass's lie in the tails of its bands. Against 10 measured levels of dangling bonds at Si and SiC under SiO₂, HSE06 was 0.58 eV off on average (28% of the gap). That failed our check, as it did no better between like cases than predicting no change. On Si its +1/0 levels were on average 0.31 eV too low (28%), and its 0/−1 levels 0.13 eV too high (12%). On SiC those of a C adatom over a second-layer C, which may not be the measured centre, were 2.01 eV too high (62%). Against 46 measured levels of main-group defects in bulk crystals, placed in the middle of such stacks' channels, HSE06 gave a value for 43, and was 0.13 eV off on average (7% of the gap). That missed our marks, but beat predicting no change between like cases. Against 24 measured levels of transition metals placed likewise, HSE06 was 0.18 eV off on average (13% of the gap). That passed our check. Against 9 measured levels in insulators, which are less surely assigned, HSE06 gave a value for 7, and was 0.54 eV off on average (8% of the insulator's calculated gap), mostly too low. That missed our marks, but beat predicting no change between like cases. Against 36 measured valence offsets at insulators, HSE06 was 0.73 eV off on average (36% of their size), mostly too low. That missed our marks, but beat predicting no change between like cases. HSE06's isotropic hyperfine couplings were a median of 22% from 9 measured ones. That missed our marks, but beat predicting no change between like cases. No vacancy was annealed. An ionic glass can close up around an ionised one, so charge +2 may reach lower forms, which would raise its levels. In two bulk cells of amorphous IGZO, anneals gained 0.5 to 0.9 eV, though much of that may have been the glass's own ageing."], "members": [{"member": "1.3 Å into the amorphous SiO₂ from interface 1, the upper (001) face of Si₀.₇₅Ge₀.₂₅ under SiO₂ (at O107, which was bonded to two Si)", "note": "A cell of twice the area moves HSE06's energy of charge +2 by +0.24 eV, so the values aren't converged to better than that.", "HSE06": -0.53, "HISS": -0.38, "TASK": -0.89, "r²SCAN": -0.76}, {"member": "2.5 Å into the amorphous SiO₂ from interface 1, the upper (001) face of Si₀.₇₅Ge₀.₂₅ under SiO₂ (at O205, which was bonded to two Si)", "HSE06": -1.25, "HISS": -1.13, "TASK": -1.78, "r²SCAN": -1.48}], "agreement": {"margin": 0.05, "HISS against HSE06": {"on_each_member's_sign": {"agree": 2, "disagree": 0}, "on_each_pair's_order": {"agree": 1, "disagree": 0}, "mean_difference": 0.135, "mean_absolute_difference_as_percent_of_the_mean_size": 15.2, "mean_absolute_difference_in_changes_between_members_as_percent_of_their_mean_size": 4.2}, "TASK against HSE06": {"on_each_member's_sign": {"agree": 2, "disagree": 0}, "on_each_pair's_order": {"agree": 1, "disagree": 0}, "mean_difference": -0.445, "mean_absolute_difference_as_percent_of_the_mean_size": 50.0, "mean_absolute_difference_in_changes_between_members_as_percent_of_their_mean_size": 23.6}, "r²SCAN against HSE06": {"on_each_member's_sign": {"agree": 2, "disagree": 0}, "on_each_pair's_order": {"agree": 1, "disagree": 0}, "mean_difference": -0.23, "mean_absolute_difference_as_percent_of_the_mean_size": 25.8, "mean_absolute_difference_in_changes_between_members_as_percent_of_their_mean_size": 0.0}}}, {"quantity": "the level +1/0, in eV over the valence edge of Si₀.₇₅Ge₀.₂₅", "methods_and_checks": ["Plane-wave PAW DFT, with waves that fade out about a cutoff of 510 eV and end at 561, the one k-point (¼, ¼, ¼) and 0.01 eV of Gaussian smearing. The meta-GGA r²SCAN and the screened hybrid HSE06 each relaxed all the atoms, at a fixed lattice. Each cell is a periodic stack of 200 to 350 atoms or so, and a charge's images are corrected for in a model of layered dielectrics. Each charge has the lowest form that a search found near that site with the charge kept at the defect. Where a level lies outside the stack's gap, one of its charges is only metastable, and may lie several eV over a form that gives its carrier to the bands. A layer's band edges are calculated apart, in the same functional on a k-mesh, and lined up by the potential at its inner atoms. They are the bulk material's, and lack a thin layer's confinement, though a monolayer's are those of the lone sheet. A crystal's have r²SCAN's shift from spin–orbit coupling, which nothing else has, and a glass's lie in the tails of its bands. Against 10 measured levels of dangling bonds at Si and SiC under SiO₂, HSE06 was 0.58 eV off on average (28% of the gap). That failed our check, as it did no better between like cases than predicting no change. On Si its +1/0 levels were on average 0.31 eV too low (28%), and its 0/−1 levels 0.13 eV too high (12%). On SiC those of a C adatom over a second-layer C, which may not be the measured centre, were 2.01 eV too high (62%). Against 46 measured levels of main-group defects in bulk crystals, placed in the middle of such stacks' channels, HSE06 gave a value for 43, and was 0.13 eV off on average (7% of the gap). That missed our marks, but beat predicting no change between like cases. Against 24 measured levels of transition metals placed likewise, HSE06 was 0.18 eV off on average (13% of the gap). That passed our check. Against 9 measured levels in insulators, which are less surely assigned, HSE06 gave a value for 7, and was 0.54 eV off on average (8% of the insulator's calculated gap), mostly too low. That missed our marks, but beat predicting no change between like cases. Against 36 measured valence offsets at insulators, HSE06 was 0.73 eV off on average (36% of their size), mostly too low. That missed our marks, but beat predicting no change between like cases. HSE06's isotropic hyperfine couplings were a median of 22% from 9 measured ones. That missed our marks, but beat predicting no change between like cases. No vacancy was annealed. An ionic glass can close up around an ionised one, so charge +2 may reach lower forms, which would raise its levels. In two bulk cells of amorphous IGZO, anneals gained 0.5 to 0.9 eV, though much of that may have been the glass's own ageing."], "members": [{"member": "1.3 Å into the amorphous SiO₂ from interface 1, the upper (001) face of Si₀.₇₅Ge₀.₂₅ under SiO₂ (at O107, which was bonded to two Si)", "note": "In HSE06 these two charges are never the lowest together. A cell of twice the area moves HSE06's energy of charge +2 by +0.24 eV, so the values aren't converged to better than that.", "HSE06": -1.28, "HISS": -1.05, "TASK": -1.62, "r²SCAN": -1.49}, {"member": "2.2 Å into the amorphous SiO₂ from interface 1, the upper (001) face of Si₀.₇₅Ge₀.₂₅ under SiO₂ (at O220, which was bonded to two Si)", "note": "A cell of twice the area moves HSE06's energy of charge +2 by -0.19 eV and +1 by +0.22 eV, so the values aren't converged to better than that. In a cell of twice the area, charge +2 relaxed to other bonds, which is part of its change there.", "HSE06": -1.13, "HISS": -1.07, "TASK": -0.78, "r²SCAN": -1.32}, {"member": "2.5 Å into the amorphous SiO₂ from interface 1, the upper (001) face of Si₀.₇₅Ge₀.₂₅ under SiO₂ (at O205, which was bonded to two Si)", "note": "In HSE06 these two charges are never the lowest together.", "HSE06": -2.29, "HISS": -2.15, "TASK": -3.01, "r²SCAN": -2.49}], "agreement": {"margin": 0.05, "HISS against HSE06": {"on_each_member's_sign": {"agree": 3, "disagree": 0}, "on_each_pair's_order": {"agree": 2, "disagree": 0, "too_close_to_tell": 1}, "mean_difference": 0.143, "mean_absolute_difference_as_percent_of_the_mean_size": 9.1, "mean_absolute_difference_in_changes_between_members_as_percent_of_their_mean_size": 14.7}, "TASK against HSE06": {"on_each_member's_sign": {"agree": 3, "disagree": 0}, "on_each_pair's_order": {"agree": 3, "disagree": 0}, "mean_difference": -0.237, "mean_absolute_difference_as_percent_of_the_mean_size": 30.0, "mean_absolute_difference_in_changes_between_members_as_percent_of_their_mean_size": 92.2}, "r²SCAN against HSE06": {"on_each_member's_sign": {"agree": 3, "disagree": 0}, "on_each_pair's_order": {"agree": 3, "disagree": 0}, "mean_difference": -0.2, "mean_absolute_difference_as_percent_of_the_mean_size": 12.8, "mean_absolute_difference_in_changes_between_members_as_percent_of_their_mean_size": 1.7}}}, {"quantity": "the formation energy of charge +2, in eV, with atoms exchanged with their elements and the Fermi level at the valence edge of Si₀.₇₅Ge₀.₂₅", "methods_and_checks": ["Plane-wave PAW DFT, with waves that fade out about a cutoff of 510 eV and end at 561, the one k-point (¼, ¼, ¼) and 0.01 eV of Gaussian smearing. The meta-GGA r²SCAN and the screened hybrid HSE06 each relaxed all the atoms, at a fixed lattice. Each cell is a periodic stack of 200 to 350 atoms or so, and a charge's images are corrected for in a model of layered dielectrics. Each charge has the lowest form that a search found near that site with the charge kept at the defect. Where a level lies outside the stack's gap, one of its charges is only metastable, and may lie several eV over a form that gives its carrier to the bands. A layer's band edges are calculated apart, in the same functional on a k-mesh, and lined up by the potential at its inner atoms. They are the bulk material's, and lack a thin layer's confinement, though a monolayer's are those of the lone sheet. A crystal's have r²SCAN's shift from spin–orbit coupling, which nothing else has, and a glass's lie in the tails of its bands. Against 10 measured levels of dangling bonds at Si and SiC under SiO₂, HSE06 was 0.58 eV off on average (28% of the gap). That failed our check, as it did no better between like cases than predicting no change. On Si its +1/0 levels were on average 0.31 eV too low (28%), and its 0/−1 levels 0.13 eV too high (12%). On SiC those of a C adatom over a second-layer C, which may not be the measured centre, were 2.01 eV too high (62%). Against 46 measured levels of main-group defects in bulk crystals, placed in the middle of such stacks' channels, HSE06 gave a value for 43, and was 0.13 eV off on average (7% of the gap). That missed our marks, but beat predicting no change between like cases. Against 24 measured levels of transition metals placed likewise, HSE06 was 0.18 eV off on average (13% of the gap). That passed our check. Against 9 measured levels in insulators, which are less surely assigned, HSE06 gave a value for 7, and was 0.54 eV off on average (8% of the insulator's calculated gap), mostly too low. That missed our marks, but beat predicting no change between like cases. Against 36 measured valence offsets at insulators, HSE06 was 0.73 eV off on average (36% of their size), mostly too low. That missed our marks, but beat predicting no change between like cases. HSE06's isotropic hyperfine couplings were a median of 22% from 9 measured ones. That missed our marks, but beat predicting no change between like cases. No vacancy was annealed. An ionic glass can close up around an ionised one, so charge +2 may reach lower forms, which would raise its levels. In two bulk cells of amorphous IGZO, anneals gained 0.5 to 0.9 eV, though much of that may have been the glass's own ageing."], "members": [{"member": "1.3 Å into the amorphous SiO₂ from interface 1, the upper (001) face of Si₀.₇₅Ge₀.₂₅ under SiO₂ (at O107, which was bonded to two Si)", "note": "A cell of twice the area moves HSE06's energy of charge +2 by +0.24 eV, so the values aren't converged to better than that.", "HSE06": 6.79, "HISS": 6.99, "r²SCAN": 7.36}, {"member": "2.2 Å into the amorphous SiO₂ from interface 1, the upper (001) face of Si₀.₇₅Ge₀.₂₅ under SiO₂ (at O220, which was bonded to two Si)", "note": "A cell of twice the area moves HSE06's energy of charge +2 by -0.19 eV and +1 by +0.22 eV, so the values aren't converged to better than that. In a cell of twice the area, charge +2 relaxed to other bonds, which is part of its change there.", "HSE06": 7.8, "HISS": 7.99, "r²SCAN": 8.37}, {"member": "2.5 Å into the amorphous SiO₂ from interface 1, the upper (001) face of Si₀.₇₅Ge₀.₂₅ under SiO₂ (at O205, which was bonded to two Si)", "HSE06": 8.23, "HISS": 8.41, "r²SCAN": 8.87}], "agreement": {"margin": 0.05, "all methods": {"on_each_member's_sign": {"agree": 3, "disagree": 0}, "on_each_pair's_order": {"agree": 3, "disagree": 0}}, "HISS against HSE06": {"on_each_member's_sign": {"agree": 3, "disagree": 0}, "on_each_pair's_order": {"agree": 3, "disagree": 0}, "mean_difference": 0.19, "mean_absolute_difference_as_percent_of_the_mean_size": 2.5, "mean_absolute_difference_in_changes_between_members_as_percent_of_their_mean_size": 1.4}, "r²SCAN against HSE06": {"on_each_member's_sign": {"agree": 3, "disagree": 0}, "on_each_pair's_order": {"agree": 3, "disagree": 0}, "mean_difference": 0.593, "mean_absolute_difference_as_percent_of_the_mean_size": 7.8, "mean_absolute_difference_in_changes_between_members_as_percent_of_their_mean_size": 4.9}}}, {"quantity": "the formation energy of charge +1, in eV, with atoms exchanged with their elements and the Fermi level at the valence edge of Si₀.₇₅Ge₀.₂₅", "methods_and_checks": ["Plane-wave PAW DFT, with waves that fade out about a cutoff of 510 eV and end at 561, the one k-point (¼, ¼, ¼) and 0.01 eV of Gaussian smearing. The meta-GGA r²SCAN and the screened hybrid HSE06 each relaxed all the atoms, at a fixed lattice. Each cell is a periodic stack of 200 to 350 atoms or so, and a charge's images are corrected for in a model of layered dielectrics. Each charge has the lowest form that a search found near that site with the charge kept at the defect. Where a level lies outside the stack's gap, one of its charges is only metastable, and may lie several eV over a form that gives its carrier to the bands. A layer's band edges are calculated apart, in the same functional on a k-mesh, and lined up by the potential at its inner atoms. They are the bulk material's, and lack a thin layer's confinement, though a monolayer's are those of the lone sheet. A crystal's have r²SCAN's shift from spin–orbit coupling, which nothing else has, and a glass's lie in the tails of its bands. Against 10 measured levels of dangling bonds at Si and SiC under SiO₂, HSE06 was 0.58 eV off on average (28% of the gap). That failed our check, as it did no better between like cases than predicting no change. On Si its +1/0 levels were on average 0.31 eV too low (28%), and its 0/−1 levels 0.13 eV too high (12%). On SiC those of a C adatom over a second-layer C, which may not be the measured centre, were 2.01 eV too high (62%). Against 46 measured levels of main-group defects in bulk crystals, placed in the middle of such stacks' channels, HSE06 gave a value for 43, and was 0.13 eV off on average (7% of the gap). That missed our marks, but beat predicting no change between like cases. Against 24 measured levels of transition metals placed likewise, HSE06 was 0.18 eV off on average (13% of the gap). That passed our check. Against 9 measured levels in insulators, which are less surely assigned, HSE06 gave a value for 7, and was 0.54 eV off on average (8% of the insulator's calculated gap), mostly too low. That missed our marks, but beat predicting no change between like cases. Against 36 measured valence offsets at insulators, HSE06 was 0.73 eV off on average (36% of their size), mostly too low. That missed our marks, but beat predicting no change between like cases. HSE06's isotropic hyperfine couplings were a median of 22% from 9 measured ones. That missed our marks, but beat predicting no change between like cases. No vacancy was annealed. An ionic glass can close up around an ionised one, so charge +2 may reach lower forms, which would raise its levels. In two bulk cells of amorphous IGZO, anneals gained 0.5 to 0.9 eV, though much of that may have been the glass's own ageing."], "members": [{"member": "1.3 Å into the amorphous SiO₂ from interface 1, the upper (001) face of Si₀.₇₅Ge₀.₂₅ under SiO₂ (at O107, which was bonded to two Si)", "note": "A cell of twice the area moves HSE06's energy of charge +2 by +0.24 eV, so the values aren't converged to better than that.", "HSE06": 7.0, "HISS": 7.28, "r²SCAN": 7.32}, {"member": "2.2 Å into the amorphous SiO₂ from interface 1, the upper (001) face of Si₀.₇₅Ge₀.₂₅ under SiO₂ (at O220, which was bonded to two Si)", "note": "A cell of twice the area moves HSE06's energy of charge +2 by -0.19 eV and +1 by +0.22 eV, so the values aren't converged to better than that. In a cell of twice the area, charge +2 relaxed to other bonds, which is part of its change there.", "HSE06": 6.6, "HISS": 6.98, "r²SCAN": 6.94}, {"member": "2.5 Å into the amorphous SiO₂ from interface 1, the upper (001) face of Si₀.₇₅Ge₀.₂₅ under SiO₂ (at O205, which was bonded to two Si)", "HSE06": 8.02, "HISS": 8.3, "r²SCAN": 8.39}], "agreement": {"margin": 0.05, "all methods": {"on_each_member's_sign": {"agree": 3, "disagree": 0}, "on_each_pair's_order": {"agree": 3, "disagree": 0}}, "HISS against HSE06": {"on_each_member's_sign": {"agree": 3, "disagree": 0}, "on_each_pair's_order": {"agree": 3, "disagree": 0}, "mean_difference": 0.313, "mean_absolute_difference_as_percent_of_the_mean_size": 4.3, "mean_absolute_difference_in_changes_between_members_as_percent_of_their_mean_size": 7.0}, "r²SCAN against HSE06": {"on_each_member's_sign": {"agree": 3, "disagree": 0}, "on_each_pair's_order": {"agree": 3, "disagree": 0}, "mean_difference": 0.343, "mean_absolute_difference_as_percent_of_the_mean_size": 4.8, "mean_absolute_difference_in_changes_between_members_as_percent_of_their_mean_size": 3.5}}}]}